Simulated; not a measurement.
{"material": "amorphous SiO₂/largely crystalline HfO₂ with an oxide layer of 50% Ta and 50% W, at 3.6×10¹⁴ cations/cm²", "family": "thinner and thicker dipole layers between amorphous silica and largely crystalline hafnia", "design": {"dopant": "W", "codopant": "Ta", "share": 50, "cations": 4}, "added_cations_1e14_per_cm2": {"Ta": 1.81, "W": 1.81}, "method": "Learned potentials made this structure. NEP89 quenched the two films, and PET-MAD relaxed them, and then, with every mass set to 25 u, melted the middle of the stack at 5000 K, held it at 3200 K for 4.5 ps, cooled it to 1400 K in 9 ps and then to 100 K, and relaxed it. r²SCAN at 500 eV (PAW, Γ point, dipole correction) then relaxed it for up to 12 steps, towards 0.12 eV/Å. Atoms tagged 0 stayed where the potentials put them, and those tagged 2 moved as one body. The undoped stacks' and crystalline oxides' values were calculated beforehand in the DFT code, with the same PAW files. A threshold shift is the vacuum step of a blank, which is the same stack with a layer of HfO₂, less this stack's. The blank's layer has as many cations as this one. What HSE06 adds to the blank is taken from a blank with eight. No cell was tested for whether bonds still join the silica to the hafnia.", "check_against_measurements": "At this dose the method failed its check. With La, Al and Y, mean shifts from the blank were 0.165 V off, where predicting no shift gives 0.166, though the three came out in the measured order. From the stack with no layer, which wasn't the check's zero, they were 0.05 V off. The measured values were interpolated or scaled from other doses, and the other elements and quantities are unchecked at this one. Measured with Ta alone, in other stacks: about +0.1 V from a cap of unknown dose (Sato et al., VLSI Symposium 2008). No measured shift was compared for W.", "limits": "There is no silicon channel, gate metal or fixed charge, and the layer was put at the interface by hand. The potentials have no explicit long-range electrostatics. PET-MAD's energies favour large dipoles more than r²SCAN's do, so it probably exaggerates differences between layers. The slab's free faces can set its gap. The melt's height is fixed by an assumed volume for each oxide, which the added thickness mostly repeats.", "note": "This is one small glass. Its step scatters from glass to glass by 0.6 to 1.2 V, depending on the layer, so only the mean of many is a prediction. A state's shares are as the DFT code divides it among the atoms, and another division would give other shares.", "zero_of_the_shifts": "The blank only adds HfO₂ to HfO₂, which should shift nothing, yet its vacuum step lies 0.21 ± 0.05 V from that of the stack with no layer, for an unknown cause. So the zero of these shifts is unsure by about that much, and those from the blank were mostly more negative than the measured ones. This layer's mean shift is negative from the blank and positive from the stack with no layer, so the calculation doesn't show which way it moves a threshold.", "threshold_shift_of_all_cells_V": {"mean": -0.165, "standard_error": 0.078, "cells": 126, "mean_from_the_stack_with_no_layer": 0.047}, "r2SCAN": {"vacuum_step_hafnia_less_silica_eV": -1.084, "slab_gap_eV": 3.119, "highest_filled_state_shares": {"Si": 0.0, "O": 0.96, "Hf": 0.04, "Ta": 0.0, "W": 0.0}, "lowest_empty_state_shares": {"Si": 0.02, "O": 0.39, "Hf": 0.04, "Ta": 0.01, "W": 0.54}, "threshold_shift_V": -0.723, "largest_force_left_eV_per_angstrom": 0.1, "dopants": {"Ta": {"effective_coordination_number": 4.52, "oxygen_bond_angstrom": 1.926, "share_of_its_oxygens_on_Si": 0.27, "share_of_its_oxygens_on_Hf": 0.82}, "W": {"effective_coordination_number": 4.41, "oxygen_bond_angstrom": 1.807, "share_of_its_oxygens_on_Si": 0.44, "share_of_its_oxygens_on_Hf": 0.44}}, "Si_O_Si_bridges": 41, "oxygens_on_one_Si": 14, "O_O_bonds": 0}, "structure_from_the_learned_potentials": {"cell_angstrom": [10.5, 10.5, 28.0], "elements": "Si O O Si O O Si O O O O O O O O O O O Si Si O Si O O O O Si Si O O Si O O Si Si O Si O Si Si O O O O Si Si O O O O O O O Si Si O O O Si Si Si O O Si O O O Si O O O Si O Hf Hf O Hf O O O Hf O O Hf O O O O O O Hf Hf Hf O O O O Hf O Hf Hf O O Hf Hf O O Hf O Hf Hf O Hf O Hf O Hf O O O O O Hf O O Hf O O O Hf O O O O O O O O O O O Hf O Hf O O O O Ta O O O O O W O O Ta W", "tags": "110110010111001001101111011001000100010100000111100100100011011010001010111222122112212221121211222211121221122221121111221122121121211221221112111111111111111", "positions_angstrom": [[5.159, 9.4, 10.679], [3.369, 6.73, 9.545], [6.627, 9.704, 5.174], [0.268, 3.037, 11.552], [5.761, 6.183, 10.306], [6.718, 4.893, 7.368], [4.509, 2.993, 8.081], [5.877, 2.948, 8.958], [7.6, 8.615, 7.466], [6.799, 5.422, 14.891], [3.714, 5.617, 11.895], [6.494, 9.155, 9.847], [5.556, 5.339, 5.031], [1.045, 4.351, 5.692], [4.005, 9.864, 9.666], [8.348, 3.036, 8.031], [1.243, 9.675, 5.305], [7.706, 4.659, 9.926], [0.528, 8.903, 11.939], [0.204, 8.68, 6.081], [1.731, 9.007, 12.994], [3.485, 5.402, 13.491], [8.652, 1.229, 14.195], [0.851, 8.976, 10.356], [4.457, 6.346, 7.15], [4.423, 4.263, 14.072], [4.32, 6.65, 10.845], [7.862, 9.688, 6.251], [9.864, 2.401, 5.994], [9.787, 2.599, 10.291], [4.021, 10.445, 8.191], [7.293, 3.114, 5.583], [2.915, 6.08, 5.058], [0.625, 2.268, 9.375], [3.371, 5.82, 8.213], [4.822, 3.277, 6.502], [7.117, 3.914, 8.612], [9.012, 9.689, 9.417], [1.555, 5.878, 5.947], [7.351, 6.103, 10.54], [3.652, 4.265, 8.63], [3.831, 10.454, 5.07], [1.917, 5.953, 7.528], [3.85, 1.557, 8.28], [6.113, 4.17, 6.029], [10.004, 0.758, 13.482], [8.152, 7.198, 9.662], [9.006, 8.348, 14.3], [1.899, 4.941, 13.608], [1.891, 1.73, 5.923], [5.171, 9.845, 7.209], [0.204, 2.064, 12.816], [8.015, 0.734, 6.739], [0.844, 2.901, 6.428], [8.847, 8.64, 15.924], [9.223, 9.119, 5.573], [2.683, 10.059, 7.355], [0.941, 3.118, 8.041], [0.104, 9.697, 9.098], [7.817, 8.667, 9.07], [2.395, 0.167, 5.868], [0.037, 7.277, 12.177], [8.022, 7.25, 16.158], [8.362, 2.306, 6.56], [0.643, 0.71, 8.969], [4.749, 7.971, 5.151], [0.517, 7.113, 5.69], [4.431, 6.442, 5.536], [9.95, 10.072, 12.315], [0.293, 8.938, 7.688], [1.612, 2.769, 10.607], [5.069, 9.499, 5.61], [9.935, 7.29, 19.345], [1.266, 8.961, 14.952], [5.782, 3.521, 15.306], [3.69, 9.112, 21.15], [4.808, 7.364, 21.439], [6.173, 0.361, 22.911], [4.218, 6.925, 16.868], [3.689, 5.618, 21.15], [4.806, 0.363, 21.436], [5.224, 9.27, 16.958], [6.234, 8.061, 14.065], [7.471, 9.106, 22.539], [3.69, 2.115, 21.148], [0.886, 6.995, 14.679], [8.941, 5.61, 21.15], [6.217, 2.107, 20.952], [8.615, 0.357, 22.961], [2.172, 10.068, 18.467], [4.592, 8.156, 15.277], [2.223, 9.111, 22.543], [0.745, 5.674, 18.758], [3.366, 3.865, 22.962], [2.487, 4.908, 18.376], [2.791, 8.917, 16.143], [8.615, 3.855, 22.96], [4.805, 3.866, 21.436], [8.62, 7.359, 22.967], [7.468, 2.106, 22.537], [0.503, 9.033, 18.75], [5.861, 1.965, 13.97], [3.656, 6.841, 14.17], [2.22, 2.113, 22.538], [3.55, 8.713, 18.079], [0.924, 3.863, 22.912], [8.942, 9.106, 21.15], [7.185, 6.954, 19.374], [7.729, 1.362, 17.951], [10.059, 7.358, 21.442], [10.055, 3.858, 21.437], [0.971, 9.102, 20.959], [7.47, 5.608, 22.539], [7.196, 5.554, 18.085], [6.674, 10.248, 17.962], [3.372, 7.365, 22.969], [8.721, 1.533, 16.225], [4.986, 0.518, 19.076], [1.959, 7.507, 18.601], [10.427, 2.04, 16.988], [6.219, 9.105, 20.955], [6.178, 7.359, 22.913], [0.813, 2.042, 18.721], [10.481, 3.804, 19.31], [6.174, 3.862, 22.911], [2.22, 5.614, 22.542], [7.617, 8.654, 18.608], [0.967, 2.107, 20.954], [4.935, 3.772, 19.328], [8.387, 5.232, 16.493], [6.218, 5.608, 20.954], [10.272, 0.36, 19.296], [0.968, 5.607, 20.957], [4.734, 4.07, 16.89], [7.795, 3.346, 16.006], [3.366, 0.364, 22.961], [8.94, 2.106, 21.147], [3.273, 1.65, 12.829], [0.929, 7.358, 22.918], [0.924, 0.363, 22.912], [4.258, 9.985, 14.298], [4.293, 5.475, 18.218], [5.086, 7.267, 19.279], [10.056, 0.357, 21.437], [9.309, 5.489, 14.301], [10.316, 8.779, 16.677], [4.572, 8.13, 11.476], [2.753, 2.165, 18.109], [4.572, 2.239, 18.202], [7.998, 9.976, 16.254], [0.408, 0.216, 14.73], [7.647, 6.37, 12.136], [10.476, 4.559, 12.022], [5.475, 0.104, 11.716], [4.7, 0.825, 13.227], [5.401, 1.735, 16.608], [10.187, 5.444, 17.107], [7.622, 6.899, 13.973], [0.314, 5.89, 13.365]]}, "structure_after_r2SCAN": {"cell_angstrom": [10.5, 10.5, 28.0], "elements": "Si O O Si O O Si O O O O O O O O O O O Si Si O Si O O O O Si Si O O Si O O Si Si O Si O Si Si O O O O Si Si O O O O O O O Si Si O O O Si Si Si O O Si O O O Si O O O Si O Hf Hf O Hf O O O Hf O O Hf O O O O O O Hf Hf Hf O O O O Hf O Hf Hf O O Hf Hf O O Hf O Hf Hf O Hf O Hf O Hf O O O O O Hf O O Hf O O O Hf O O O O O O O O O O O Hf O Hf O O O O Ta O O O O O W O O Ta W", "tags": "110110010111001001101111011001000100010100000111100100100011011010001010111222122112212221121211222211121221122221121111221122121121211221221112111111111111111", "positions_angstrom": [[5.162, 9.382, 10.672], [3.376, 6.695, 9.57], [6.627, 9.704, 5.174], [0.271, 2.989, 11.564], [5.806, 6.206, 10.253], [6.718, 4.893, 7.368], [4.509, 2.993, 8.081], [5.875, 2.955, 8.96], [7.6, 8.615, 7.466], [6.88, 5.341, 14.898], [3.858, 5.562, 11.92], [6.507, 9.161, 9.852], [5.556, 5.339, 5.031], [1.045, 4.351, 5.692], [4.01, 9.842, 9.655], [8.348, 3.036, 8.031], [1.243, 9.675, 5.305], [7.729, 4.656, 9.916], [0.547, 8.882, 11.945], [0.204, 8.68, 6.081], [1.748, 9.018, 13.002], [3.556, 5.356, 13.508], [8.635, 1.171, 14.211], [0.856, 8.986, 10.356], [4.457, 6.346, 7.15], [4.453, 4.216, 14.153], [4.37, 6.621, 10.842], [7.862, 9.688, 6.251], [9.864, 2.401, 5.994], [9.796, 2.57, 10.296], [4.021, 10.445, 8.191], [7.293, 3.114, 5.583], [2.915, 6.08, 5.058], [0.635, 2.261, 9.376], [3.371, 5.82, 8.213], [4.822, 3.277, 6.502], [7.117, 3.914, 8.612], [9.016, 9.708, 9.407], [1.555, 5.878, 5.947], [7.389, 6.102, 10.534], [3.652, 4.265, 8.63], [3.831, 10.454, 5.07], [1.917, 5.953, 7.528], [3.85, 1.557, 8.28], [6.113, 4.17, 6.029], [9.986, 0.704, 13.496], [8.19, 7.215, 9.673], [9.059, 8.288, 14.32], [1.961, 4.912, 13.57], [1.891, 1.73, 5.923], [5.171, 9.845, 7.209], [0.192, 2.006, 12.822], [8.015, 0.734, 6.739], [0.844, 2.901, 6.428], [8.914, 8.55, 15.943], [9.223, 9.119, 5.573], [2.683, 10.059, 7.355], [0.941, 3.118, 8.041], [0.108, 9.703, 9.097], [7.828, 8.674, 9.071], [2.395, 0.167, 5.868], [0.101, 7.249, 12.156], [8.095, 7.157, 16.169], [8.362, 2.306, 6.56], [0.656, 0.709, 8.949], [4.749, 7.971, 5.151], [0.517, 7.113, 5.69], [4.431, 6.442, 5.536], [9.937, 10.016, 12.338], [0.293, 8.938, 7.688], [1.619, 2.737, 10.619], [5.069, 9.499, 5.61], [10.001, 7.151, 19.388], [1.321, 8.944, 14.973], [5.858, 3.441, 15.324], [3.791, 8.981, 21.195], [4.908, 7.233, 21.484], [6.273, 0.23, 22.956], [4.26, 6.856, 16.91], [3.79, 5.487, 21.195], [4.906, 0.232, 21.481], [5.296, 9.165, 17.004], [6.292, 7.993, 14.125], [7.572, 8.976, 22.584], [3.791, 1.984, 21.193], [0.964, 6.983, 14.64], [9.041, 5.479, 21.196], [6.318, 1.976, 20.998], [8.716, 0.226, 23.006], [2.192, 10.004, 18.487], [4.64, 8.091, 15.321], [2.323, 8.98, 22.588], [0.827, 5.531, 18.79], [3.467, 3.734, 23.008], [2.574, 4.833, 18.365], [2.837, 8.853, 16.185], [8.716, 3.724, 23.005], [4.906, 3.735, 21.481], [8.721, 7.228, 23.012], [7.568, 1.975, 22.582], [0.549, 8.91, 18.793], [5.886, 1.908, 13.95], [3.709, 6.793, 14.192], [2.32, 1.982, 22.584], [3.588, 8.646, 18.118], [1.024, 3.732, 22.957], [9.043, 8.976, 21.195], [7.322, 6.846, 19.435], [7.726, 1.294, 17.938], [10.16, 7.228, 21.487], [10.156, 3.727, 21.482], [1.072, 8.971, 21.004], [7.571, 5.477, 22.584], [7.349, 5.477, 18.128], [6.748, 10.125, 18.0], [3.472, 7.234, 23.014], [8.781, 1.439, 16.251], [5.07, 0.415, 19.093], [2.033, 7.427, 18.665], [10.486, 1.891, 17.058], [6.319, 8.974, 21.0], [6.279, 7.228, 22.958], [0.918, 1.88, 18.764], [10.606, 3.665, 19.345], [6.274, 3.731, 22.956], [2.32, 5.483, 22.587], [7.722, 8.542, 18.639], [1.068, 1.976, 21.0], [4.986, 3.679, 19.376], [8.484, 5.143, 16.495], [6.319, 5.478, 20.999], [10.32, 0.225, 19.35], [1.069, 5.476, 21.002], [4.916, 4.01, 16.963], [7.874, 3.265, 16.019], [3.467, 0.234, 23.006], [9.04, 1.975, 21.192], [3.261, 1.61, 12.9], [1.029, 7.227, 22.963], [1.025, 0.232, 22.957], [4.279, 9.922, 14.329], [4.384, 5.403, 18.263], [5.202, 7.138, 19.326], [10.157, 0.226, 21.482], [9.393, 5.46, 14.322], [10.381, 8.687, 16.696], [4.593, 8.107, 11.473], [2.854, 2.083, 18.154], [4.673, 2.156, 18.209], [8.06, 9.879, 16.286], [0.377, 0.166, 14.763], [7.676, 6.332, 12.133], [10.488, 4.514, 12.036], [5.441, 0.089, 11.717], [4.695, 0.776, 13.255], [5.401, 1.659, 16.559], [10.277, 5.334, 17.128], [7.68, 6.834, 13.99], [0.382, 5.861, 13.348]]}, "run_times": ["melt and quench of 2 cells with the learned potential PET-MAD, 64 runs (159 atoms): 2,509 to 5,052 s each on 4 vCPUs (AMD EPYC, Intel Xeon).", "r²SCAN relaxation, 128 runs (159 atoms): 104 to 680 s each on 16 vCPUs (AMD EPYC, Intel Xeon).", "HSE06 single point, 4 runs (159 atoms): 399 to 726 s each on 16 vCPUs (AMD EPYC)."]}